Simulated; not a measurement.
{"material": "amorphous Ge₃₂Sb₂₀Se₂₈S₂₀", "family": "selector and phase-change alloys", "design": {"base": "Ge", "second": "Sb", "second_percent": 20, "third": "Se", "third_percent": 28, "fourth": "S", "fourth_percent": 20}, "nominal_atomic_percent": {"Ge": 32.0, "S": 20.0, "Sb": 20.0, "Se": 28.0}, "method": "One cell of this glass, which learned potentials quenched from the melt and DFT then relaxed. One cell's values scatter about the glass's. The melts were cooled under a load, which was chosen to bring six trial glasses near their measured densities. So fast a quench leaves more disorder than a real glass has, and the composition may really crystallise or unmix. VASP then calculated the cells in r²SCAN+rVV10 at one k-point, without spin. A cell counts as relaxed if no force is over 0.15 eV/Å. A learned potential proposes how the ions follow a strain or a field, and directions in which it slides are pinned. That can leave one cell's modulus a fifth too high. The moduli are Voigt's averages, an upper bound. Neighbours are counted within 0.4 Å of the sum of their covalent radii but not across four-membered rings, and their means are over the atoms. The mean bond length averages each kind of bond's median. The formation energy is from the elements' crystals and molecules, whose runs had their own cutoff and k-meshes, with no correction. The electrons' responses are plain r²SCAN's. The spectrum is of independent electrons on a finer mesh, with the empty bands raised by HSE06's shift. Tauc's line is fitted where α is 100,000 to 400,000 per cm. The index is at 1550 nm, from that spectrum alone. The index leaves out the defects' absorption, below the Tauc gap or under 0.25 eV in r²SCAN. A nearly gapless cell's index can be a fifth from the others'.", "check_against_measurements": {"summary": "Against measurements on chalcogenide films and glasses, this method's mean error, and its root-mean-square error in a change, were: density 3% low and 4% (32 cases, and 1 with no value); Young's modulus 14% low and 20% (32 cases); index 7% high and 11% (18 cases); dielectric constant κ 4% high and 24% (8 cases, and 2 with no value); Tauc gap 22% low and 29% (27 cases). Over amorphous materials of all sorts, they were 1% high and 2% for 50 bond lengths, and 1% high and 13% for 53 coordination numbers. Between like materials the Tauc gap did no better than predicting no change. There were too few cases to judge dielectric constant κ. No formation energy or thermal conductivity was compared.", "properties": {"density": {"bar": "met", "least_change_taken_as_resolved": "10%"}, "Young's modulus": {"bar": "missed, with an error in a change of 20%, against a bar of 13% and 44% for predicting no change", "least_change_taken_as_resolved": "22%"}, "refractive index": {"bar": "missed, with an error in a change of 11%, against a bar of 3.5% and 22% for predicting no change", "least_change_taken_as_resolved": "13%"}, "mean bond length": {"bar": "missed, with an error in a change of 2.7% among films, against a bar of 2% and 22% for predicting no change", "least_change_taken_as_resolved": "4%"}, "mean coordination number": {"bar": "missed, with an error in a change of 13% (15% among films), against a bar of 10% and 69% for predicting no change", "least_change_taken_as_resolved": "17%"}}, "failed": {"Tauc gap, between like materials": "an error in a change of 29%, against a bar of 9% and 24% for predicting no change"}}, "atoms_in_the_cell": {"Ge": 32, "S": 20, "Sb": 20, "Se": 28}, "density_g_per_cm3": 4.611, "youngs_modulus_gpa": 27.247, "mean_coordination": 2.86, "mean_bond_length_angstrom": 2.492, "formation_energy_ev_per_atom": -0.127, "static_dielectric_constant": 17.983, "refractive_index": 3.4, "tauc_gap_ev": 0.965, "bulk_modulus_gpa": 19.986, "shear_modulus_gpa": 10.703, "electronic_dielectric_constant": 11.111, "hse06_gap_between_levels_at_gamma_ev": 1.124, "failures": [], "structure_from_the_learned_potential": {"cubic_cell_side_angstrom": 13.934, "positions_angstrom": {"Ge": [[7.477, 1.447, 10.139], [4.851, 2.66, 3.027], [3.047, 9.144, 11.839], [11.276, 8.742, 8.328], [3.273, 12.518, 8.811], [3.515, 8.986, 9.303], [3.567, 13.568, 2.315], [5.912, 13.33, 3.106], [3.761, 8.095, 5.29], [6.889, 9.939, 4.567], [7.109, 4.022, 0.451], [5.256, 12.792, 10.325], [0.868, 2.22, 9.317], [0.542, 7.105, 4.683], [5.603, 12.286, 13.392], [13.366, 0.361, 9.989], [9.398, 3.956, 8.977], [6.907, 13.763, 6.71], [9.9, 9.577, 2.882], [9.015, 9.762, 13.407], [9.249, 7.754, 9.478], [11.562, 4.522, 4.35], [12.362, 8.444, 11.611], [9.855, 2.051, 0.632], [9.798, 11.421, 5.926], [5.582, 7.721, 9.907], [10.582, 6.919, 1.109], [3.392, 11.85, 0.556], [13.723, 11.421, 13.902], [2.762, 7.525, 7.494], [1.319, 9.873, 2.885], [9.59, 6.51, 11.601]], "S": [[11.076, 11.006, 4.103], [7.439, 9.017, 9.565], [11.749, 6.328, 12.177], [0.128, 11.634, 2.209], [1.148, 4.646, 0.084], [2.958, 1.656, 9.993], [2.643, 6.557, 4.055], [8.164, 2.397, 8.023], [5.288, 7.878, 12.198], [13.701, 8.228, 2.912], [8.911, 13.422, 5.578], [9.256, 4.102, 1.677], [4.247, 10.644, 7.935], [7.657, 1.578, 0.192], [5.65, 10.962, 11.543], [8.361, 9.733, 6.193], [13.129, 8.188, 9.505], [2.108, 6.991, 11.491], [10.936, 9.502, 0.898], [11.523, 3.475, 8.7]], "Sb": [[2.149, 2.856, 12.533], [12.862, 5.718, 6.4], [4.783, 1.828, 8.303], [4.699, 4.389, 6.865], [3.596, 6.263, 13.267], [1.664, 0.441, 4.042], [0.965, 3.874, 2.406], [9.0, 3.987, 4.226], [11.156, 11.445, 8.19], [0.682, 11.961, 9.517], [2.497, 5.071, 8.54], [6.181, 5.143, 9.269], [13.287, 0.956, 12.601], [7.833, 13.045, 1.174], [11.094, 2.756, 12.262], [2.525, 10.49, 5.202], [11.194, 0.858, 8.482], [13.617, 12.035, 6.801], [11.49, 12.801, 13.38], [10.801, 0.008, 2.078]], "Se": [[10.469, 9.852, 11.38], [11.238, 7.757, 6.181], [3.083, 2.6, 4.643], [9.556, 7.344, 3.397], [1.728, 12.479, 12.904], [8.463, 5.927, 7.901], [1.018, 3.306, 7.206], [3.454, 0.05, 6.927], [6.651, 1.469, 4.044], [4.101, 1.587, 1.05], [12.47, 4.743, 2.155], [4.479, 4.146, 12.11], [5.139, 0.376, 12.146], [12.989, 0.56, 6.418], [5.974, 7.758, 4.511], [5.654, 4.747, 2.388], [9.792, 0.81, 11.077], [0.436, 3.956, 10.903], [7.676, 10.314, 2.303], [3.158, 9.59, 1.325], [10.856, 2.244, 4.739], [0.131, 9.109, 13.135], [7.434, 12.975, 9.182], [8.616, 4.337, 11.278], [8.4, 7.234, 13.544], [5.558, 11.868, 5.071], [0.234, 1.389, 2.09], [0.865, 8.809, 6.505]]}}, "structure_relaxed_by_dft": {"cubic_cell_side_angstrom": 13.995, "positions_angstrom": {"Ge": [[7.596, 1.437, 10.098], [4.899, 2.733, 2.937], [2.819, 9.2, 11.769], [11.217, 8.881, 8.343], [3.289, 12.589, 8.709], [3.499, 9.01, 9.242], [3.806, 13.56, 2.132], [6.105, 13.484, 3.104], [3.742, 8.105, 5.168], [6.928, 10.127, 4.701], [7.298, 4.088, 0.487], [5.226, 12.855, 10.243], [0.945, 2.083, 9.306], [0.507, 6.888, 4.582], [5.876, 11.897, 13.252], [13.495, 0.203, 9.967], [9.347, 4.213, 8.954], [6.928, 13.898, 6.663], [9.984, 9.621, 3.043], [9.037, 9.755, 13.617], [9.258, 7.739, 9.537], [11.717, 4.356, 4.672], [12.364, 8.496, 11.676], [9.991, 2.133, 0.618], [9.83, 11.558, 6.135], [5.549, 7.806, 10.077], [10.674, 6.988, 1.208], [3.566, 11.79, 0.358], [13.811, 11.511, 13.926], [2.762, 7.532, 7.39], [1.236, 9.897, 2.829], [9.622, 6.538, 11.684]], "S": [[11.181, 10.951, 4.38], [7.459, 9.032, 9.92], [11.805, 6.386, 12.295], [0.074, 11.7, 2.179], [0.937, 4.611, 13.974], [3.054, 1.672, 10.076], [2.732, 6.569, 3.89], [8.385, 2.462, 8.021], [5.093, 8.005, 12.37], [13.784, 8.197, 2.843], [8.897, 13.472, 5.498], [9.456, 4.183, 1.717], [4.268, 10.689, 7.871], [7.779, 1.653, 0.296], [5.3, 10.887, 11.227], [8.359, 9.87, 6.373], [13.12, 8.311, 9.58], [1.936, 6.994, 11.504], [11.011, 9.573, 1.05], [11.52, 4.464, 8.864]], "Sb": [[2.072, 2.829, 12.614], [12.77, 5.591, 6.853], [4.817, 1.844, 8.33], [4.65, 4.533, 7.201], [3.403, 6.33, 13.326], [1.899, 0.38, 3.902], [1.091, 3.895, 2.348], [9.118, 4.021, 4.273], [11.124, 11.845, 8.458], [0.784, 11.863, 9.516], [2.207, 5.178, 8.553], [6.057, 5.183, 9.654], [13.328, 0.892, 12.584], [8.135, 13.138, 1.308], [11.163, 2.719, 12.175], [2.401, 10.45, 5.159], [11.48, 0.788, 8.292], [13.585, 11.884, 6.874], [11.524, 12.795, 13.359], [10.923, 13.993, 2.046]], "Se": [[10.433, 9.857, 11.54], [11.251, 7.565, 6.305], [3.118, 2.617, 4.554], [9.539, 7.378, 3.445], [1.763, 12.572, 12.955], [8.121, 6.064, 8.019], [0.992, 3.171, 7.203], [3.413, 0.151, 6.876], [6.702, 1.626, 4.047], [4.283, 1.604, 0.942], [12.605, 4.728, 2.487], [4.356, 4.234, 12.134], [5.435, 0.157, 12.201], [13.309, 0.404, 6.368], [6.033, 7.943, 4.544], [5.708, 4.839, 2.32], [9.847, 0.732, 11.092], [0.363, 3.806, 10.885], [7.803, 10.5, 2.452], [3.128, 9.622, 1.337], [10.8, 2.15, 4.85], [0.076, 9.183, 13.207], [7.447, 13.032, 9.077], [8.667, 4.337, 11.331], [8.455, 7.234, 13.715], [5.544, 12.049, 5.072], [0.464, 1.401, 1.957], [0.817, 8.739, 6.409]]}}, "run_times": ["melt and quench on a learned NEP in LAMMPS, and an anneal on PET-MAD-S 1.6, 6 runs (100 atoms): 1,047 to 1,311 s each on 4 vCPUs (AMD EPYC).", "r²SCAN+rVV10 relaxation in VASP, 6 runs (100 atoms): 642 to 1,486 s each on 16 vCPUs (AMD EPYC, Intel Xeon).", "r²SCAN response to a field in VASP, 4 runs (100 atoms): 1,321 to 2,699 s each on 16 vCPUs (AMD EPYC, Intel Xeon).", "r²SCAN+rVV10 force constants in VASP, 4 runs (100 atoms): 485 to 1,225 s each on 16 vCPUs (AMD EPYC, Intel Xeon).", "r²SCAN+rVV10 elastic constants in VASP, 6 runs (100 atoms): 871 to 1,074 s each on 16 vCPUs (AMD EPYC).", "HSE06 levels in VASP, 4 runs (100 atoms): 182 to 209 s each on 16 vCPUs (AMD EPYC, Intel Xeon).", "r²SCAN optical spectrum in VASP, 4 runs (100 atoms): 527 to 717 s each on 16 vCPUs (AMD EPYC, Intel Xeon)."]}